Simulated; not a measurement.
{"formula": "CsSCN", "space_group": "Pnma", "property": "relaxed structure and ground state", "method": {"name": "PBE+D3", "program": "dft", "in_general": "The crystal is relaxed with density functional theory in a plane-wave PAW code, using PBE+D3, with spin. That is PBE, a GGA functional, with the D3(BJ) correction for dispersion forces. DFT starts from a learned potential's guess (PET-MAD or PET-OMat) where that lies near the starting structure, and from the starting structure too where the guess goes far. A few collinear magnetic orders are tried wherever a moment survives, and the relaxation keeps the starting symmetry unless such an order lowers it. All this is at 0 K, for perfectly ordered crystals, without zero-point energy, spin–orbit coupling or a Hubbard U."}, "structure": {"cell": {"a": 8.045, "b": 6.327, "c": 8.348}, "sites": [["Cs", "4c", 0.1756, 0.25, 0.1061], ["C", "4c", 0.1719, 0.25, 0.559], ["N", "4c", 0.2864, 0.25, 0.469], ["S", "4c", 0.0173, 0.25, 0.6866]], "relaxed_in": "PBE+D3", "starting_structure": "a calculated one from the Materials Project", "before_relaxation": {"space_group": "Pnma", "cell": {"a": 8.129, "b": 6.44, "c": 8.51}, "sites": [["Cs", "4c", 0.1805, 0.25, 0.1048], ["C", "4c", 0.1735, 0.25, 0.5589], ["N", "4c", 0.285, 0.25, 0.4678], ["S", "4c", 0.0241, 0.25, 0.6874]]}}, "values": {"volume_Å3_per_atom": 26.56, "density_g_per_cm3": 2.99, "formation_energy_eV_per_atom": -0.486, "band_gap_eV": 4.32, "least_direct_gap_eV": 4.32, "magnetic_order": "none"}, "notes_on_the_results": {"notes": ["Relaxed CsSCN: space group Pnma, 16 atoms in the primitive cell, 26.56 Å³ per atom, 2.99 g/cm³", "Neighbours: Cs has 4 N (1 at 3.16, 1 at 3.19 and 2 at 3.38 Å), 3 C (2 at 3.42 and 1 at 3.78 Å) and 4 S (1 at 3.68, 1 at 3.73 and 2 at 3.93 Å) [2 more S at 4.07 Å]. C has 1 N at 1.19 Å, 1 S at 1.64 Å (N–C–S 179°) and 2 Cs at 3.42 Å. N has 1 C at 1.19 Å and 4 Cs (1 at 3.16, 1 at 3.19 and 2 at 3.38 Å). S has 1 C at 1.64 Å and 4 Cs (1 at 3.68, 1 at 3.73 and 2 at 3.93 Å).", "Formation energy: −0.486 eV per atom, from bcc Cs (space group Im-3m), graphite (space group P6_3/mmc), N₂ molecules and orthorhombic S₈ (space group Fddd).", "Magnetism: no moments survive from a start with parallel spins.", "Band gap (PBE+D3): 4.32 eV, direct, at a point near k = (0, 0.2, 0.5). The valence bands are as high at the zone-boundary point k = (0, 0, 0.5), to within 0.01 eV. Here k is in the reciprocal axes of the conventional cell."]}, "run_times": {"this_calculation": ["PBE+D3 single point, 2 runs (16 atoms): 12 s (24 k-points, spin-polarised) and 15 s (96 k-points) on 4 vCPUs (Intel Xeon).", "PBE+D3 relaxation (16 atoms, 24 k-points, 6 steps): 14 s on 4 vCPUs (Intel Xeon).", "PBE+D3 single point with band energies (16 atoms, 24 k-points, bands at 58 k-points): 6 s on 16 vCPUs (AMD EPYC).", "PBE+D3 single point with band energies, 2 runs (16 atoms, 24 k-points): 7 s (bands at 10 k-points) and 14 s (bands at 27 k-points) on 4 vCPUs (Intel Xeon).", "s-dftd3, D3 dispersion energies at several volumes (16 atoms): 1 s on 4 vCPUs (Intel Xeon).", "Together these used 5.8 vCPU-minutes."]}}